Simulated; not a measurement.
{"formula": "HgPdBr4", "space_group": "P2_1/c", "property": "one free layer's structure and bands, and the energy to peel it off the crystal", "method": {"name": "r²SCAN+rVV10, with HSE06 for the gap that is marked so", "program": "dft", "known_error": "In our tests its exfoliation energies lay within the wide scatter of measurements for three crystals and 35% under the one measurement for a fourth, the gaps of 11 monolayers were on average a fifth narrower than tunnelling spectra give on a substrate (which itself narrows them), and the ionisation energies of three dichalcogenides were within 0.15 eV of the usual values on a substrate, so that with the narrow gaps their affinities came out 0.4 to 0.6 eV too large, while wide-gap BN's ionisation energy was 1.5 eV too small. Those tests were all without HSE06."}, "notes": ["Here k is in the reciprocal vectors of the layer's cell.", "The layer's other figures leave out spin–orbit coupling.", "The shortest contact between the crystal's layers is Br–Br.", "The layer was relaxed with about 14 Å of vacuum between its images, keeping its symmetry, and wasn't tested for distortions or unstable vibrations. Its cell is converged to about 0.3% by its stress, with any steps made between relaxations in fixed cells.", "The space group and the ground state are the bulk crystal's, as are the sizes of the errors in the later notes, though their warnings about the method hold for the layer too."], "caution": "Some of these results are doubtful; see the notes after them.", "structure": {"free_layer": {"layer_group_in_its_standard_setting": "p-1", "cell": {"a": 4.156, "b": 6.772, "gamma": 95.07}, "columns": ["element", "x", "y", "height_Å"], "atoms": [["Hg", 0.0, 0.0, 0.0], ["Pd", 0.5, 0.5, 0.0], ["Br", 0.1532, 0.3058, -1.589], ["Br", 0.4956, 0.7831, -1.52], ["Br", 0.5044, 0.2169, 1.52], ["Br", 0.8468, 0.6942, 1.589]], "relaxed_in": "r²SCAN+rVV10"}, "bulk_crystal": {"cell": {"a": 6.636, "b": 4.142, "c": 13.34, "beta": 115.12}, "sites": [["Hg", "2a", 0, 0, 0], ["Pd", "2d", 0.5, 0, 0.5], ["Br", "4e", 0.2044, 0.1554, 0.8688], ["Br", "4e", 0.3185, 0.008, 0.6256]], "relaxed_in": "r²SCAN+rVV10", "starting_structure": "a calculated one from the Alexandria database"}}, "values": {"exfoliation_energy_meV_per_Å2": 13.0, "exfoliation_energy_meV_per_atom": 60, "layer_band_gap_eV": 1.29, "layer_gap_is_direct": false, "layer_least_direct_gap_eV": 1.52, "layer_valence_top_at": "k = (0.5, −0.5)", "layer_conduction_bottom_at": "k = (0, 0.5)", "layer_band_gap_hse06_eV": 2.53, "layer_band_gap_with_spin_orbit_eV": 1.26, "layer_ionisation_energy_eV": 6.42, "layer_electron_affinity_eV": 5.12, "layer_magnetic_order": "none", "layer_thickness_between_outermost_nuclei_Å": 3.18, "layer_strain_when_freed_percent": {"least": -3.5, "greatest": 5.6}, "layer_spacing_in_the_crystal_Å": 6.04, "shortest_contact_between_layers_Å": 3.68}, "ground_state": {"method": "r²SCAN+rVV10", "program": "dft", "energy_above_hull_meV_per_atom": 23, "magnetic_order": "none"}, "notes_on_the_results": {"notes": ["Where the edges lie is less sure than the gap, since other valleys may come close.", "In HSE06, by the DFT code, at the same positions and without spin–orbit coupling, the layer's gap is 2.53 eV, indirect by 0.16 eV. The crystal's gap in HSE06 is 2.12 eV.", "In the DFT code's r²SCAN+rVV10, the layer's gap is 1.26 eV with spin–orbit coupling and 1.29 eV without.", "The remaining notes are on the crystal's structure and ground state.", "In our tests on compounds of Rh, Ir, Pd, Pt or Au with oxygen or a halogen, so narrow a gap in r²SCAN+rVV10 was typically 45 to 65% narrower than HSE06's, which may itself be too wide."]}, "run_times": {"this_property": ["r²SCAN+rVV10 single point, 9 runs (12 atoms, 120 k-points): 9 to 51 s each on 16 vCPUs, summing to 3.4 min.", "r²SCAN+rVV10 single point, 3 runs (6 atoms, cell with vacuum): from 17 s (15 k-points) to 23 s (40 k-points) on 4 vCPUs (Intel Xeon), summing to 62 s.", "r²SCAN+rVV10 relaxation in a fixed cell, 11 runs (6 atoms, 40 k-points, cell with vacuum): from 9 s (5 steps) to 23 s (3 steps) on 16 vCPUs (Intel Xeon), summing to 2.5 min.", "r²SCAN+rVV10 single point with band energies, 6 runs (6 atoms, cell with vacuum): from 10 s (20 k-points, bands at 45 k-points) to 32 s (24 k-points, bands at 45 k-points) on 16 vCPUs (Intel Xeon), summing to 1.7 min.", "HSE06 single point with band energies (6 atoms, 30 k-points, bands at 6 k-points): 36 s on 32 vCPUs (Intel Xeon).", "HSE06 single point with band energies (12 atoms, 48 k-points, bands at 2 k-points): 56 s on 16 vCPUs (Intel Xeon).", "r²SCAN+rVV10+SOC single point with band energies (6 atoms, 15 k-points, bands at 13 k-points, cell with vacuum): 12 s on 16 vCPUs (Intel Xeon).", "Together these used 2.7 vCPU-hours."]}}